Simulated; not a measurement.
{"material": "amorphous SiO₂/largely crystalline HfO₂ with an oxide layer of 75% Yb and 25% Mg", "family": "dipole layers between amorphous silica and largely crystalline hafnia", "design": {"dopant": "Mg", "codopant": "Yb", "share": 75}, "added_cations_1e14_per_cm2": {"Mg": 1.81, "Yb": 5.44}, "method": "Learned potentials made this structure. NEP89 quenched the two films, and PET-MAD relaxed them, and then, with every mass set to 25 u, melted the middle of the stack at 5000 K, held it at 3200 K for 4.5 ps, cooled it to 1400 K in 9 ps and then to 100 K, and relaxed it. r²SCAN in VASP at 420 eV (PAW, Γ point, dipole correction) then relaxed it for up to 12 steps, towards 0.12 eV/Å. Atoms tagged 0 stayed where the potentials put them, and those tagged 2 moved as one body. A threshold shift is the vacuum step of a blank, which is the same stack with a layer of HfO₂, less this stack's. The learned potential is poor for open 4f shells, so it melted Lu in place of Yb, and only the DFT relaxation tells the two apart. There Yb is trivalent, with its 4f electrons held in the core, so their levels are left out of the gap. Our DFT code has no PAW file of Eu, Gd or Yb with 4f in the core, so VASP calculated these cells. The undoped ones are our DFT code's.", "check_against_measurements": "This method missed its check: for six elements, differences between mean shifts were 0.32 V off, where 0.25 was allowed and predicting no change gives 0.44. That supports a large change's direction, and not its size. The other quantities are unchecked. No measured shift was compared for Yb.", "limits": "There is no silicon channel, gate metal or fixed charge, and the layer was put at the interface by hand. The potentials have no explicit long-range electrostatics. PET-MAD's energies favour large dipoles more than r²SCAN's do, so it probably exaggerates differences between layers. The slab's free faces can set its gap. The melt's height is fixed by an assumed volume for each oxide, which the added thickness mostly repeats.", "note": "This is one small glass. Its step scatters from glass to glass by 0.6 to 1.2 V, depending on the layer, so only the mean of many is a prediction. A state's shares are of its weight inside VASP's PAW spheres, and another division would give other shares.", "zero_of_the_shifts": "The blank only adds HfO₂ to HfO₂, which should shift nothing, yet its vacuum step lies 0.26 ± 0.05 V from that of the stack with no layer, for an unknown cause. So the zero of these shifts is unsure by about that much, and those from the blank were mostly more negative than the measured ones.", "threshold_shift_of_all_cells_V": {"mean": -0.277, "standard_error": 0.067, "cells": 126, "mean_from_the_stack_with_no_layer": -0.003}, "r2SCAN": {"vacuum_step_hafnia_less_silica_eV": -1.514, "slab_gap_eV": 4.077, "highest_filled_state_shares": {"O": 0.93, "Si": 0.01, "Hf": 0.01, "Mg": 0.0, "Yb": 0.05}, "lowest_empty_state_shares": {"O": 0.16, "Si": 0.0, "Hf": 0.83, "Mg": 0.0, "Yb": 0.01}, "threshold_shift_V": 0.967, "largest_force_left_eV_per_angstrom": 0.24, "dopants": {"Mg": {"effective_coordination_number": 4.35, "oxygen_bond_angstrom": 1.997, "share_of_its_oxygens_on_Si": 0.22, "share_of_its_oxygens_on_Hf": 0.67}, "Yb": {"effective_coordination_number": 5.76, "oxygen_bond_angstrom": 2.227, "share_of_its_oxygens_on_Si": 0.29, "share_of_its_oxygens_on_Hf": 0.82}}, "Si_O_Si_bridges": 44, "oxygens_on_one_Si": 8, "O_O_bonds": 0}, "structure_from_the_learned_potentials": {"cell_angstrom": [10.5, 10.5, 29.0], "elements": "O O Si Si O O O O O Si O O O Si Si Si O O Si O Si O O Si O Si O Si O O O O O O O Si Si O Si O Si Si Si O O O Si Si O Si O O O O Si O O Si O O O O O O Si O O O O O Si O Hf O O O O Hf Hf Hf O O O O O Hf O Hf O Hf O O O O Hf Hf O O Hf O O O Hf Hf Hf O O O O Hf O O Hf O O Hf Hf O O O O O O O O Hf O Hf O O O O Hf O O O Hf Hf O Hf O O Hf O Mg O O Mg O Yb Yb O Yb O Yb O O Yb O O O O Yb", "tags": "0101110001010011111010110011101101100000001000010100000110111011010100112212122211112121211122221212111212221122211211221221111211121221222112121111111111111111111", "positions_angstrom": [[4.548, 9.423, 6.346], [9.829, 3.489, 9.411], [1.286, 8.733, 8.955], [0.606, 2.56, 9.814], [3.303, 1.863, 13.492], [3.38, 1.14, 10.81], [8.358, 1.677, 8.516], [8.595, 7.397, 7.809], [8.01, 4.345, 7.621], [4.27, 6.628, 10.332], [7.079, 8.586, 5.856], [0.306, 1.499, 10.999], [4.397, 6.359, 8.733], [4.321, 5.8, 7.236], [5.34, 8.795, 12.267], [3.273, 0.706, 12.41], [8.722, 8.558, 10.105], [8.676, 4.761, 12.733], [9.4, 5.816, 11.813], [0.946, 1.65, 8.498], [9.341, 7.288, 9.259], [2.76, 8.645, 8.267], [5.884, 1.223, 9.73], [4.669, 4.241, 11.909], [8.089, 6.135, 5.63], [7.242, 4.876, 6.276], [7.318, 10.327, 15.914], [4.407, 1.931, 9.846], [4.583, 10.204, 12.532], [6.336, 0.711, 5.374], [4.715, 8.098, 10.913], [2.69, 6.287, 10.593], [6.229, 2.314, 7.413], [6.594, 4.024, 15.69], [3.026, 4.46, 12.307], [0.662, 1.818, 6.887], [0.393, 9.435, 6.28], [3.767, 2.085, 8.348], [6.037, 2.273, 5.816], [2.039, 2.406, 6.311], [8.977, 3.139, 8.085], [6.831, 1.205, 8.414], [0.58, 10.47, 11.501], [0.237, 0.528, 5.981], [6.647, 10.227, 7.793], [4.456, 2.57, 5.675], [3.451, 2.866, 6.93], [8.58, 8.702, 11.724], [1.895, 8.942, 5.838], [1.906, 4.995, 11.208], [9.952, 2.892, 6.802], [6.951, 3.549, 5.304], [3.434, 4.455, 7.212], [9.718, 8.455, 5.687], [8.378, 7.651, 6.222], [4.727, 3.327, 10.58], [1.704, 3.697, 10.232], [3.227, 8.516, 6.693], [6.993, 8.968, 12.165], [0.524, 5.483, 11.849], [1.796, 10.491, 12.572], [3.613, 6.975, 6.366], [5.261, 3.808, 13.31], [5.162, 5.671, 11.298], [6.135, 9.835, 6.295], [9.006, 6.0, 10.207], [0.512, 7.299, 9.131], [9.124, 7.339, 12.419], [0.296, 9.447, 7.893], [5.799, 5.492, 6.67], [5.949, 5.449, 16.122], [1.194, 9.535, 10.327], [1.574, 0.135, 22.166], [5.409, 8.889, 21.687], [6.603, 8.755, 17.814], [0.206, 0.138, 23.639], [6.82, 6.815, 15.805], [9.411, 1.884, 23.267], [1.574, 7.135, 22.165], [9.411, 8.883, 23.269], [1.291, 3.634, 15.852], [4.431, 5.525, 15.588], [9.074, 5.05, 16.026], [6.918, 1.761, 17.819], [5.454, 7.138, 23.645], [5.55, 8.912, 19.561], [8.266, 0.134, 23.695], [2.658, 7.339, 18.292], [2.686, 1.885, 21.883], [8.407, 6.909, 17.309], [6.793, 3.632, 19.963], [1.803, 1.835, 18.05], [0.207, 7.138, 23.64], [8.266, 3.635, 23.693], [4.158, 8.883, 23.27], [6.823, 7.135, 22.171], [3.718, 8.407, 19.463], [0.159, 5.39, 21.682], [8.076, 10.324, 17.852], [7.934, 1.885, 21.883], [3.923, 2.708, 16.477], [6.694, 0.083, 20.02], [5.46, 5.199, 19.586], [1.574, 3.635, 22.166], [3.324, 0.865, 16.918], [8.265, 7.134, 23.696], [5.454, 0.137, 23.644], [7.935, 5.386, 21.882], [1.674, 0.432, 15.798], [5.624, 1.851, 19.485], [7.937, 8.884, 21.883], [5.455, 3.637, 23.645], [4.158, 5.384, 23.271], [2.056, 5.688, 14.527], [1.254, 3.714, 19.939], [4.159, 1.884, 23.272], [3.321, 7.216, 14.723], [3.758, 5.718, 18.7], [0.16, 8.889, 21.683], [5.408, 5.39, 21.688], [1.361, 5.714, 17.635], [0.206, 3.636, 23.638], [3.014, 3.636, 23.693], [4.464, 0.443, 18.602], [9.787, 2.66, 18.085], [0.422, 1.828, 19.53], [4.323, 3.358, 19.336], [6.823, 0.134, 22.172], [4.752, 0.216, 15.692], [9.018, 8.461, 18.491], [9.466, 0.315, 19.368], [3.014, 0.134, 23.694], [0.656, 9.201, 16.01], [0.159, 1.89, 21.681], [2.687, 8.885, 21.879], [1.409, 0.098, 20.096], [9.41, 5.385, 23.268], [6.822, 3.635, 22.171], [5.408, 1.89, 21.687], [0.536, 5.519, 15.849], [6.336, 7.079, 20.033], [3.013, 7.134, 23.693], [0.154, 9.086, 19.578], [2.686, 5.385, 21.881], [8.172, 4.122, 14.436], [9.01, 5.567, 18.598], [6.375, 5.373, 17.744], [0.191, 5.445, 19.643], [1.18, 7.225, 19.925], [3.308, 3.696, 14.518], [5.815, 8.897, 15.779], [1.328, 8.9, 17.849], [0.015, 1.928, 16.194], [4.942, 7.981, 13.677], [2.634, 3.853, 18.082], [9.663, 9.889, 12.115], [3.723, 7.948, 16.543], [8.092, 3.745, 17.594], [9.71, 10.444, 16.653], [1.742, 8.327, 14.61], [9.997, 7.43, 16.161], [8.54, 2.427, 15.444], [6.392, 1.726, 15.676]]}, "structure_after_r2SCAN": {"cell_angstrom": [10.5, 10.5, 29.0], "elements": "O O Si Si O O O O O Si O O O Si Si Si O O Si O Si O O Si O Si O Si O O O O O O O Si Si O Si O Si Si Si O O O Si Si O Si O O O O Si O O Si O O O O O O Si O O O O O Si O Hf O O O O Hf Hf Hf O O O O O Hf O Hf O Hf O O O O Hf Hf O O Hf O O O Hf Hf Hf O O O O Hf O O Hf O O Hf Hf O O O O O O O O Hf O Hf O O O O Hf O O O Hf Hf O Hf O O Hf O Mg O O Mg O Yb Yb O Yb O Yb O O Yb O O O O Yb", "tags": "0101110001010011111010110011101101100000001000010100000110111011010100112212122211112121211122221212111212221122211211221221111211121221222112121111111111111111111", "positions_angstrom": [[4.548, 9.423, 6.346], [9.838, 3.495, 9.404], [1.286, 8.733, 8.955], [0.652, 2.616, 9.79], [3.482, 1.778, 13.539], [3.447, 1.267, 10.851], [8.358, 1.677, 8.516], [8.595, 7.397, 7.809], [8.01, 4.345, 7.621], [4.35, 6.693, 10.304], [7.079, 8.586, 5.856], [0.424, 1.577, 11.013], [4.397, 6.359, 8.733], [4.321, 5.8, 7.236], [5.532, 8.851, 12.119], [3.389, 0.693, 12.4], [8.827, 8.62, 10.05], [8.797, 4.762, 12.614], [9.499, 5.858, 11.746], [0.946, 1.65, 8.498], [9.356, 7.302, 9.234], [2.76, 8.645, 8.267], [5.898, 1.212, 9.736], [4.801, 4.251, 11.73], [8.089, 6.135, 5.63], [7.242, 4.876, 6.276], [7.926, 10.132, 15.664], [4.452, 1.973, 9.811], [4.67, 10.174, 12.419], [6.336, 0.711, 5.374], [4.889, 8.16, 10.778], [2.778, 6.384, 10.637], [6.229, 2.314, 7.413], [7.134, 3.828, 15.428], [3.162, 4.4, 12.173], [0.662, 1.818, 6.887], [0.393, 9.435, 6.28], [3.767, 2.085, 8.348], [6.037, 2.273, 5.816], [2.039, 2.406, 6.311], [8.977, 3.139, 8.085], [6.831, 1.205, 8.414], [0.685, 10.534, 11.474], [0.237, 0.528, 5.981], [6.647, 10.227, 7.793], [4.456, 2.57, 5.675], [3.451, 2.866, 6.93], [8.721, 8.772, 11.661], [1.895, 8.942, 5.838], [2.009, 5.036, 11.162], [9.952, 2.892, 6.802], [6.951, 3.549, 5.304], [3.434, 4.455, 7.212], [9.718, 8.455, 5.687], [8.378, 7.651, 6.222], [4.826, 3.448, 10.334], [1.745, 3.785, 10.132], [3.227, 8.516, 6.693], [7.157, 9.121, 12.052], [0.629, 5.537, 11.807], [1.89, 10.521, 12.552], [3.613, 6.975, 6.366], [5.461, 3.698, 13.046], [5.252, 5.739, 11.258], [6.135, 9.835, 6.295], [9.016, 6.024, 10.172], [0.512, 7.299, 9.131], [9.238, 7.393, 12.352], [0.296, 9.447, 7.893], [5.799, 5.492, 6.67], [6.536, 5.289, 15.821], [1.257, 9.577, 10.302], [2.234, -0.041, 21.825], [6.069, 8.713, 21.346], [7.224, 8.528, 17.507], [0.866, -0.037, 23.298], [7.397, 6.652, 15.481], [10.071, 1.709, 22.926], [2.233, 6.959, 21.824], [10.071, 8.707, 22.928], [1.85, 3.494, 15.719], [5.002, 5.402, 15.34], [9.605, 4.865, 15.827], [7.543, 1.588, 17.527], [6.114, 6.962, 23.304], [6.198, 8.716, 19.253], [8.926, -0.041, 23.354], [3.284, 7.177, 18.034], [3.346, 1.709, 21.542], [8.92, 6.759, 17.097], [7.452, 3.463, 19.605], [2.45, 1.65, 17.782], [0.866, 6.962, 23.299], [8.926, 3.46, 23.353], [4.818, 8.708, 22.929], [7.482, 6.959, 21.83], [4.368, 8.262, 19.151], [0.819, 5.215, 21.341], [8.68, 10.136, 17.599], [8.594, 1.709, 21.542], [4.496, 2.592, 16.243], [7.335, -0.099, 19.675], [6.088, 5.027, 19.271], [2.234, 3.459, 21.825], [3.936, 0.733, 16.588], [8.925, 6.958, 23.355], [6.114, -0.039, 23.303], [8.595, 5.21, 21.541], [2.263, 0.214, 15.589], [6.242, 1.67, 19.158], [8.596, 8.708, 21.542], [6.114, 3.461, 23.304], [4.818, 5.208, 22.93], [2.518, 5.595, 14.442], [1.899, 3.528, 19.645], [4.819, 1.708, 22.931], [3.819, 7.089, 14.525], [4.412, 5.563, 18.387], [0.819, 8.713, 21.342], [6.068, 5.214, 21.347], [1.964, 5.545, 17.475], [0.866, 3.46, 23.297], [3.673, 3.46, 23.353], [5.089, 0.307, 18.264], [10.411, 2.481, 17.79], [1.07, 1.645, 19.207], [4.983, 3.209, 19.061], [7.483, -0.042, 21.831], [5.389, 0.086, 15.393], [9.606, 8.299, 18.236], [10.115, 0.142, 19.056], [3.674, -0.041, 23.353], [1.195, 9.024, 15.742], [0.819, 1.714, 21.34], [3.347, 8.709, 21.538], [2.045, -0.088, 19.779], [10.07, 5.209, 22.927], [7.482, 3.46, 21.83], [6.067, 1.714, 21.346], [1.047, 5.354, 15.742], [6.998, 6.9, 19.714], [3.673, 6.959, 23.352], [0.776, 8.918, 19.265], [3.346, 5.209, 21.54], [8.744, 3.949, 14.271], [9.622, 5.434, 18.351], [7.02, 5.259, 17.445], [0.845, 5.298, 19.322], [1.853, 7.075, 19.656], [3.748, 3.624, 14.406], [6.42, 8.728, 15.473], [1.902, 8.663, 17.553], [0.632, 1.739, 15.893], [5.35, 7.946, 13.49], [3.256, 3.685, 17.838], [9.773, 9.959, 12.086], [4.292, 7.82, 16.296], [8.708, 3.579, 17.419], [10.302, 10.284, 16.398], [2.296, 8.228, 14.325], [10.558, 7.246, 15.947], [9.172, 2.226, 15.127], [7.056, 1.541, 15.386]]}, "run_times": ["melt and quench of 2 cells with the learned potential PET-MAD, 64 runs (163 atoms): 2,110 to 5,695 s each on 4 vCPUs (AMD EPYC, Intel Xeon).", "r²SCAN relaxation in VASP, 128 runs (163 atoms): 940 to 15,876 s each on 16 vCPUs (AMD EPYC, Intel Xeon).", "HSE06 single point in VASP, 4 runs (163 atoms): 1,570 to 2,206 s each on 16 vCPUs (AMD EPYC)."]}